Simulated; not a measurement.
{"formula": "NaGe3P3", "space_group": "Pmc2_1", "property": "relaxed structure and ground state", "method": {"name": "PBEsol", "program": "dft", "in_general": "The crystal is relaxed with density functional theory in a plane-wave PAW code, using PBEsol, a GGA functional, with spin. DFT starts from a learned potential's guess (PET-MAD or PET-OMat) where that lies near the starting structure, and from the starting structure too where the guess goes far. A few collinear magnetic orders are tried wherever a moment survives, and the relaxation keeps the starting symmetry unless such an order lowers it. All this is at 0 K, for perfectly ordered crystals, without zero-point energy, spin–orbit coupling, a Hubbard U or long-range dispersion forces."}, "structure": {"cell": {"a": 3.613, "b": 8.363, "c": 10.314}, "sites": [["Na", "2a", 0, 0.1269, 0], ["Ge", "2a", 0, 0.2116, 0.2819], ["Ge", "2a", 0, 0.4977, 0.8551], ["Ge", "2b", 0.5, 0.3166, 0.5878], ["P", "2a", 0, 0.2651, 0.7248], ["P", "2b", 0.5, 0.1318, 0.42], ["P", "2b", 0.5, 0.4291, 0.9948]], "relaxed_in": "PBEsol", "starting_structure": "a measured one from the Crystallography Open Database", "before_relaxation": {"space_group": "Pmc2_1", "cell": {"a": 3.628, "b": 8.407, "c": 10.332}, "sites": [["Na", "2a", 0, 0.13, 0], ["Ge", "2a", 0, 0.2058, 0.277], ["Ge", "2a", 0, 0.4969, 0.8549], ["Ge", "2b", 0.5, 0.3148, 0.588], ["P", "2a", 0, 0.2654, 0.7242], ["P", "2b", 0.5, 0.1288, 0.423], ["P", "2b", 0.5, 0.4323, 0.9948]]}}, "values": {"volume_Å3_per_atom": 22.26, "density_g_per_cm3": 3.56, "formation_energy_eV_per_atom": -0.173, "band_gap_eV": 1.0, "least_direct_gap_eV": 1.36, "magnetic_order": "none"}, "measured": ["Measured at 93 K: a = 3.628 Å, b = 8.407 Å and c = 10.332 Å (Feng et al., Dalton Transactions, 2011; COD 7017702). The relaxed volume is 1.1% smaller. In the measured cell, the relaxed fractional coordinates put every atom within 0.07 Å of its measured place."], "notes_on_the_results": {"notes": ["Relaxed NaGe₃P₃: space group Pmc2_1, 14 atoms in the primitive cell, 22.26 Å³ per atom, 3.56 g/cm³", "Neighbours: Na has 5 P (2 at 2.94, 1 at 3.06 and 2 at 3.11 Å) and 1 Ge at 2.99 Å. Ge1 has 2 P at 2.40 Å, 1 Ge at 2.55 Å and 1 Na at 2.99 Å. Ge2 has 3 P (1 at 2.36 and 2 at 2.38 Å) and 1 Ge at 2.55 Å [GeP₃, with angles of 98 and 99°]. Ge3 has 4 P (1 at 2.32 and 3 at 2.33 Å) [GeP₄ tetrahedron, angles 101 to 115°]. P1 has 3 Ge (2 at 2.33 and 1 at 2.36 Å) and 1 Na at 3.06 Å. P2 and P3 have 3 Ge at 2.32 to 2.40 Å and 2 Na at 2.94 to 3.11 Å. The shortest Na–Na distance is 3.61 Å.", "Formation energy: −0.173 eV per atom, from bcc Na (space group Im-3m), Ge (space group Fd-3m) and black P (space group Cmce; measured enthalpies usually start from red P or else from white P, which lies higher).", "Magnetism: no moments survive from a start with parallel spins.", "Band gap (PBEsol): 1.00 eV, indirect, from the zone-boundary point k = (0, 0.5, 0) to the zone-boundary point k = (0.5, 0, 0). The least direct gap is 1.36 eV, at a point near k = (0, 0, 0.41). Here k is in the reciprocal axes of the conventional cell."]}, "run_times": {"this_calculation": ["PBEsol single point, 2 runs (14 atoms): 34 s (32 k-points, spin-polarised) and 44 s (120 k-points) on 4 vCPUs (Intel Xeon).", "PBEsol relaxation (14 atoms, 32 k-points, 10 steps): 78 s on 4 vCPUs (Intel Xeon).", "PBEsol single point with band energies, 4 runs (14 atoms, 32 k-points): from 16 s (bands at 7 k-points) to 72 s (bands at 65 k-points) on 4 vCPUs (Intel Xeon), summing to 2.4 min.", "Together these used 20 vCPU-minutes."]}}